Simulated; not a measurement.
{"formula": "RaPb2BrF5", "space_group": "P4/nmm", "property": "refractive index and optical absorption", "method": {"name": "r²SCAN by independent particles, moved to HSE06's gap, without excitons, local fields, phonons or spin–orbit coupling", "program": "dft", "known_error": "In our tests on 54 crystals with direct gaps over 1.2 eV, it missed the refractive index measured below the gap by 3% on average, while Abbe numbers were about a quarter too high, and absorption near the edge was often only half the measured."}, "notes": ["If p, d or f levels of Pb form a band edge, spin–orbit coupling mixes them, which can brighten a weak or forbidden transition, though not one that parity forbids, and can shrink the spread between polarisations.", "The onsets share the error of HSE06's gap. In our tests on ten halides of Tl or Pb, HSE06 without spin–orbit coupling missed the measured gap by 0.3 eV on average, either way.", "In our tests on five halides of Tl or Pb, HSE06's gap with the coupling was 0.4 to 1.0 eV narrower than the measured one.", "The remaining notes are on the crystal's structure and ground state.", "Nearly all the compounds of Ra from which the hull is built are copies of like elements' compounds, so a missing competing phase is likelier than usual.", "Without spin–orbit coupling, the gap in r²SCAN of a halide of Tl or Pb is typically about 10% too narrow.", "With spin–orbit coupling a gap in r²SCAN is usually too narrow, so it needn't be nearer the real one than the gap without."], "caution": "Some of these results are doubtful; see the notes after them.", "structure": {"origin_choice": 2, "cell": {"a": 5.995, "c": 9.881}, "sites": [["Ra", "2a", 0.75, 0.25, 0], ["Pb", "2c", 0.25, 0.25, 0.2779], ["Pb", "2c", 0.25, 0.25, 0.6758], ["Br", "2b", 0.75, 0.25, 0.5], ["F", "2c", 0.25, 0.25, 0.0431], ["F", "8j", 0.0159, 0.0159, 0.8073]], "relaxed_in": "r²SCAN", "starting_structure": "a guess, made by putting other elements into another crystal's structure, with its cell estimated from like compounds, by learned potentials and a fit to DFT's volumes"}, "values": {"refractive_index_at_long_wavelengths": 1.89, "electronic_permittivity": 3.56, "refractive_index_at_589_nm": 1.93, "refractive_index_at_589_nm_by_polarisation": {"across c": 1.95, "along c": 1.9}, "birefringence_at_long_wavelengths": 0.039, "birefringence_at_589_nm": 0.048, "abbe_number": 27, "onset_of_direct_absorption_at_1_per_μm_eV": 4.61, "onset_above_band_gap_eV": 0.36, "onset_of_direct_absorption_at_10_per_μm_eV": 5.01, "direct_absorption_at_589_nm_per_μm": 0, "efficiency_of_an_ideal_solar_cell_0.5_μm_thick_by_direct_absorption_percent": 0.0}, "ground_state": {"method": "r²SCAN", "program": "dft", "energy_above_hull_meV_per_atom": 0, "magnetic_order": "none"}, "notes_on_the_results": {"notes": ["Every transition is moved up by 0.55 eV, which makes the least direct gap 4.42 eV, as in HSE06. The band gap in HSE06 is 4.24 eV, and without phonons nothing is absorbed between the two.", "The transition across r²SCAN's least direct gap, at Γ, is weak: its Kane energy 2|p|²/m is 0.97 eV, as a mean over polarisations (0.00 across c and 2.9 along c). The first transition at that point whose mean Kane energy is 1 eV or more lies 0.32 eV higher.", "Some polarisation reaches 1 per μm at 4.44 eV, and at 4.74 eV all of them do, a spread of 0.30 eV. By axis, it is first reached at 4.74 eV across c and 4.44 eV along c.", "Up to 11 eV, the mean ε₂, smoothed by 0.1 eV, has peaks of 3.7 at 5.5 eV, 6.1 at 6.9 eV and 2.3 at 10.0 eV.", "Spin–orbit coupling, which is left out, narrows the least direct gap by 0.34 eV, and may move the onsets by as much."]}, "run_times": {"this_property": ["HSE06 single point with band energies (18 atoms, 18 k-points, bands at 4 k-points): 19 s on 32 vCPUs (Intel Xeon).", "r²SCAN single point with independent-particle optics, 2 runs (18 atoms, 75 k-points): 51 s (1 k-point for the optics, 47 empty bands) and 11 min (79 empty bands, k·p interpolation between the k-points) on 4 vCPUs (Intel Xeon).", "Together these used 59 vCPU-minutes."]}}